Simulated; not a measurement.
{"series": "Wet etching by water, with 6 further water molecules: Si(OH)₃ bound to SiH₃ through a bridge", "what_changes": "the bridge", "about": "These values are gathered from the members' own records, and the series may have further members that aren't given here. A pair of members is compared in the methods that have both. The methods disagree on it if two put it in opposite orders, each by more than any stated margin, and it's otherwise too close to tell if one is within that margin. Signs are counted likewise. A percentage is null where the mean size is within the margin. Agreement between methods doesn't show that they're right.", "quantities": [{"quantity": "the free-energy barrier at 25 °C, in kJ/mol, as the largest rise from the separate reactants, their complex or an intermediate", "methods_and_checks": ["Each cluster is a free molecule, whose name gives the bond that breaks after a dash, or as atoms 1 and 2 of its SMILES, and one step's rate isn't a film's etch rate. The functionals' values are def2-TZVPD single points by PySCF 2.15.1, in SMD water unless another continuum is named, on B3LYP-D4's structures, which a learned potential proposed, and with B3LYP-D4's vibrations. Any CCSD(T) is Psi4 1.11's DLPNO, with MP2's correction to the basis limit and ωB97M-V's solvation. The separate reactants are the cluster alone, and the etchant with its waters, each at 1 mol/L but for water, which is pure. Every method's barrier is along the path whose top is the lowest found by ωB97M-V, though it may start from a minimum beside that path, and every method's highest free energy is on that same path, which needn't be the lowest by the other methods. These calculations missed their check against measurements. ωB97M-V's barriers are 13 kJ/mol (17%) off on average for molecules in water, and order 49 of 53 clearly different pairs rightly, but its differences are about as far off as the measured ones are large. Against films' etch rates it's 27 kJ/mol (30%) off for Si, Ge and their compounds, and 44 (54%) too low for metals' oxides. It orders only 24 of 35 clear pairs of films rightly, and wrongly makes nitride faster than silica in dilute HF, and Ge slower than Si in H₂O₂."], "members": [{"member": "Si(OH)₃–OSiH₃", "note": "Associative.", "ωB97M-V": 78.0, "PBE0-D3(BJ)": 72.2, "r²SCAN-D4": 67.3, "LC-ωPBE-D3(BJ)": 77.3, "ωB97M-V in C-PCM": 82.5}, {"member": "Si(OH)₃–NHSiH₃", "note": "Associative.", "ωB97M-V": 71.1, "PBE0-D3(BJ)": 68.2, "r²SCAN-D4": 59.8, "LC-ωPBE-D3(BJ)": 70.9, "ωB97M-V in C-PCM": 78.4}, {"member": "Si(OH)₃–CH₂SiH₃", "note": "Associative.", "ωB97M-V": 176.7, "PBE0-D3(BJ)": 166.2, "r²SCAN-D4": 158.5, "LC-ωPBE-D3(BJ)": 185.3, "ωB97M-V in C-PCM": 185.3}], "agreement": {"margin": 4.0, "all methods": {"on_each_member's_sign": {"agree": 3, "disagree": 0}, "on_each_pair's_order": {"agree": 2, "disagree": 0, "too_close_to_tell": 1}}, "PBE0-D3(BJ) against ωB97M-V": {"on_each_member's_sign": {"agree": 3, "disagree": 0}, "on_each_pair's_order": {"agree": 2, "disagree": 0, "too_close_to_tell": 1}, "mean_difference": -6.4, "mean_absolute_difference_as_percent_of_the_mean_size": 5.9, "mean_absolute_difference_in_changes_between_members_as_percent_of_their_mean_size": 7.2}, "r²SCAN-D4 against ωB97M-V": {"on_each_member's_sign": {"agree": 3, "disagree": 0}, "on_each_pair's_order": {"agree": 3, "disagree": 0}, "mean_difference": -13.4, "mean_absolute_difference_as_percent_of_the_mean_size": 12.3, "mean_absolute_difference_in_changes_between_members_as_percent_of_their_mean_size": 7.1}, "LC-ωPBE-D3(BJ) against ωB97M-V": {"on_each_member's_sign": {"agree": 3, "disagree": 0}, "on_each_pair's_order": {"agree": 3, "disagree": 0}, "mean_difference": 2.57, "mean_absolute_difference_as_percent_of_the_mean_size": 2.9, "mean_absolute_difference_in_changes_between_members_as_percent_of_their_mean_size": 8.8}, "ωB97M-V in C-PCM against ωB97M-V": {"on_each_member's_sign": {"agree": 3, "disagree": 0}, "on_each_pair's_order": {"agree": 3, "disagree": 0}, "mean_difference": 6.8, "mean_absolute_difference_as_percent_of_the_mean_size": 6.3, "mean_absolute_difference_in_changes_between_members_as_percent_of_their_mean_size": 3.9}}}, {"quantity": "the path's highest free energy above the separate reactants at 25 °C, in kJ/mol", "methods_and_checks": ["Each cluster is a free molecule, whose name gives the bond that breaks after a dash, or as atoms 1 and 2 of its SMILES, and one step's rate isn't a film's etch rate. The functionals' values are def2-TZVPD single points by PySCF 2.15.1, in SMD water unless another continuum is named, on B3LYP-D4's structures, which a learned potential proposed, and with B3LYP-D4's vibrations. Any CCSD(T) is Psi4 1.11's DLPNO, with MP2's correction to the basis limit and ωB97M-V's solvation. The separate reactants are the cluster alone, and the etchant with its waters, each at 1 mol/L but for water, which is pure. Every method's barrier is along the path whose top is the lowest found by ωB97M-V, though it may start from a minimum beside that path, and every method's highest free energy is on that same path, which needn't be the lowest by the other methods. These calculations missed their check against measurements. ωB97M-V's barriers are 13 kJ/mol (17%) off on average for molecules in water, and order 49 of 53 clearly different pairs rightly, but its differences are about as far off as the measured ones are large. Against films' etch rates it's 27 kJ/mol (30%) off for Si, Ge and their compounds, and 44 (54%) too low for metals' oxides. It orders only 24 of 35 clear pairs of films rightly, and wrongly makes nitride faster than silica in dilute HF, and Ge slower than Si in H₂O₂."], "members": [{"member": "Si(OH)₃–OSiH₃", "ωB97M-V": 78.0, "PBE0-D3(BJ)": 72.2, "r²SCAN-D4": 67.3, "LC-ωPBE-D3(BJ)": 77.3, "ωB97M-V in C-PCM": 82.5}, {"member": "Si(OH)₃–NHSiH₃", "ωB97M-V": 71.1, "PBE0-D3(BJ)": 68.2, "r²SCAN-D4": 59.8, "LC-ωPBE-D3(BJ)": 70.9, "ωB97M-V in C-PCM": 78.4}, {"member": "Si(OH)₃–CH₂SiH₃", "ωB97M-V": 176.7, "PBE0-D3(BJ)": 166.2, "r²SCAN-D4": 158.5, "LC-ωPBE-D3(BJ)": 185.3, "ωB97M-V in C-PCM": 185.3}], "agreement": {"margin": 4.0, "all methods": {"on_each_member's_sign": {"agree": 3, "disagree": 0}, "on_each_pair's_order": {"agree": 2, "disagree": 0, "too_close_to_tell": 1}}, "PBE0-D3(BJ) against ωB97M-V": {"on_each_member's_sign": {"agree": 3, "disagree": 0}, "on_each_pair's_order": {"agree": 2, "disagree": 0, "too_close_to_tell": 1}, "mean_difference": -6.4, "mean_absolute_difference_as_percent_of_the_mean_size": 5.9, "mean_absolute_difference_in_changes_between_members_as_percent_of_their_mean_size": 7.2}, "r²SCAN-D4 against ωB97M-V": {"on_each_member's_sign": {"agree": 3, "disagree": 0}, "on_each_pair's_order": {"agree": 3, "disagree": 0}, "mean_difference": -13.4, "mean_absolute_difference_as_percent_of_the_mean_size": 12.3, "mean_absolute_difference_in_changes_between_members_as_percent_of_their_mean_size": 7.1}, "LC-ωPBE-D3(BJ) against ωB97M-V": {"on_each_member's_sign": {"agree": 3, "disagree": 0}, "on_each_pair's_order": {"agree": 3, "disagree": 0}, "mean_difference": 2.57, "mean_absolute_difference_as_percent_of_the_mean_size": 2.9, "mean_absolute_difference_in_changes_between_members_as_percent_of_their_mean_size": 8.8}, "ωB97M-V in C-PCM against ωB97M-V": {"on_each_member's_sign": {"agree": 3, "disagree": 0}, "on_each_pair's_order": {"agree": 3, "disagree": 0}, "mean_difference": 6.8, "mean_absolute_difference_as_percent_of_the_mean_size": 6.3, "mean_absolute_difference_in_changes_between_members_as_percent_of_their_mean_size": 3.9}}}, {"quantity": "the free energy of the whole reaction with the neutral reagent, between separate molecules with no explicit water at 25 °C, in kJ/mol", "methods_and_checks": ["Each cluster is a free molecule, whose name gives the bond that breaks after a dash, or as atoms 1 and 2 of its SMILES, and one step's rate isn't a film's etch rate. The functionals' values are def2-TZVPD single points by PySCF 2.15.1, in SMD water unless another continuum is named, on B3LYP-D4's structures, which a learned potential proposed, and with B3LYP-D4's vibrations. Any CCSD(T) is Psi4 1.11's DLPNO, with MP2's correction to the basis limit and ωB97M-V's solvation. The separate reactants are the cluster alone, and the etchant with its waters, each at 1 mol/L but for water, which is pure.", "Against eight measured equilibria, ωB97M-V's net reactions are 28 kJ/mol (109%) too favourable for the four in which HF replaces a borate's OH, and 6 (47%) off on average for the rest."], "members": [{"member": "Si(OH)₃–OSiH₃", "ωB97M-V": 4.7, "PBE0-D3(BJ)": 5.0, "r²SCAN-D4": 3.9, "LC-ωPBE-D3(BJ)": 6.6, "CCSD(T)": 7.1, "ωB97M-V in C-PCM": 5.4}, {"member": "Si(OH)₃–NHSiH₃", "ωB97M-V": -37.4, "PBE0-D3(BJ)": -35.2, "r²SCAN-D4": -40.4, "LC-ωPBE-D3(BJ)": -33.6, "CCSD(T)": -36.3, "ωB97M-V in C-PCM": -41.5}, {"member": "Si(OH)₃–CH₂SiH₃", "ωB97M-V": -95.7, "PBE0-D3(BJ)": -90.2, "r²SCAN-D4": -100.4, "LC-ωPBE-D3(BJ)": -89.5, "CCSD(T)": -96.1, "ωB97M-V in C-PCM": -101.7}], "agreement": {"margin": 4.0, "all methods": {"on_each_member's_sign": {"agree": 2, "disagree": 0, "too_close_to_tell": 1}, "on_each_pair's_order": {"agree": 3, "disagree": 0}}, "PBE0-D3(BJ) against ωB97M-V": {"on_each_member's_sign": {"agree": 3, "disagree": 0}, "on_each_pair's_order": {"agree": 3, "disagree": 0}, "mean_difference": 2.67, "mean_absolute_difference_as_percent_of_the_mean_size": 5.8, "mean_absolute_difference_in_changes_between_members_as_percent_of_their_mean_size": 5.2}, "r²SCAN-D4 against ωB97M-V": {"on_each_member's_sign": {"agree": 2, "disagree": 0, "too_close_to_tell": 1}, "on_each_pair's_order": {"agree": 3, "disagree": 0}, "mean_difference": -2.83, "mean_absolute_difference_as_percent_of_the_mean_size": 6.2, "mean_absolute_difference_in_changes_between_members_as_percent_of_their_mean_size": 3.9}, "LC-ωPBE-D3(BJ) against ωB97M-V": {"on_each_member's_sign": {"agree": 3, "disagree": 0}, "on_each_pair's_order": {"agree": 3, "disagree": 0}, "mean_difference": 3.97, "mean_absolute_difference_as_percent_of_the_mean_size": 8.6, "mean_absolute_difference_in_changes_between_members_as_percent_of_their_mean_size": 4.3}, "CCSD(T) against ωB97M-V": {"on_each_member's_sign": {"agree": 3, "disagree": 0}, "on_each_pair's_order": {"agree": 3, "disagree": 0}, "mean_difference": 1.03, "mean_absolute_difference_as_percent_of_the_mean_size": 2.8, "mean_absolute_difference_in_changes_between_members_as_percent_of_their_mean_size": 2.8}, "ωB97M-V in C-PCM against ωB97M-V": {"on_each_member's_sign": {"agree": 3, "disagree": 0}, "on_each_pair's_order": {"agree": 3, "disagree": 0}, "mean_difference": -3.13, "mean_absolute_difference_as_percent_of_the_mean_size": 7.8, "mean_absolute_difference_in_changes_between_members_as_percent_of_their_mean_size": 6.7}}}]}